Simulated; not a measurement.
{"material": "amorphous Nb₀.₇Si₀.₃O₂.₃₅ on 4H-SiC", "family": "amorphous insulators on GaN and silicon carbide", "design": {"channel": "4H-SiC", "host": "Nb", "guest": "Si", "share": 0.3, "nitrogen": 0}, "what": "one periodic stack of amorphous Nb₀.₇Si₀.₃O₂.₃₅ and 4H-SiC(0001), with two interfaces", "formula": "Nb20C120H24O80Si129", "method": "Quenched from the melt with the learned potential PET-MAD, and partly relaxed in r²SCAN with the channel's inner planes held. The barriers use this stack's line-up, HSE06 edges for the channel, and dielectric-dependent PBE0 edges for the vibrating glass. The channel is two mirrored halves, whose backs are capped with hydrogen and face each other across a gap.", "check_against_measurements": {"summary": "Barriers for holes were compared with 18 photoemission values from three groups, mostly of simple oxides on GaN. A change of insulator within one group's values was 0.63 eV off, against 1.03 eV for predicting no change, but among the metal oxides alone it was hardly better than predicting no change. Barriers for electrons failed the same check (1.6 eV off, no better than no change), and oxynitrides, the interface's own dipole and the other properties are unchecked.", "properties": {"barrier for holes": {"bar": "missed, with an error in a change of 0.63 eV, where 0.5 was allowed and predicting no change gives 1.03", "least_change_taken_as_resolved": "0.65 eV"}}, "failed": {"barrier for electrons": "an error in a change of 1.63 eV, against a bar of 0.50 and 1.60 for predicting no change"}}, "known_limit": "Against 12 measured cases on GaN and SiC, ten of this method's conduction edges were within about 0.8 eV, as often high as low. MgO's was about 3 eV too low, and that of an oxide of Al and Ti 1.5 eV too high. So a change in the barrier for electrons between insulators was no better than predicting none.", "caveats": ["By our own rule, a cell is partly crystallised if its cations' strongest Bragg peak is over half a perfect crystal's. Glassy ones have 0.15 to 0.4 of it, and some lie between.", "The hybrid's gaps of these glasses can miss those of real films by about 2 eV either way. Silica's is 9.9 eV against a measured 8.9 (Afanas'ev and Stesmans, 2000), and MgO's barriers on GaN are 2.3 eV for holes and 0.1 for electrons, against a measured 1.2 and 2.8 (Supardan and colleagues, 2019)."], "quench_ps": 13.8, "partly_crystallised": false, "strongest_bragg_peak_of_the_cations": 0.31, "barriers_ev": {"electrons": 0.36, "holes": 2.217}, "r2scan_gap_at_one_k_point_ev": 2.167, "largest_force_left_ev_angstrom": 0.046, "structure_from_learned_potential": {"lattice_angstrom": [[9.228, 5.328, 0.0], [-9.228, 5.328, 0.0], [0.0, 0.0, 47.793]], "sites_fractional": [["Si", 0.9978, 0.4989, 0.5739], ["Si", 0.1685, 0.8353, 0.573], ["Si", 0.0023, 0.0039, 0.5734], ["Si", 0.1699, 0.34, 0.5721], ["Si", 0.3322, 0.6675, 0.5721], ["Si", 0.3347, 0.1706, 0.5723], ["Si", 0.4991, 0.5045, 0.5724], ["Si", 0.668, 0.8368, 0.5745], ["Si", 0.4992, 0.0069, 0.5735], ["Si", 0.6662, 0.3366, 0.5725], ["Si", 0.8347, 0.6774, 0.5763], ["Si", 0.8335, 0.1677, 0.572], ["C", 0.1647, 0.666, 0.5603], ["C", 0.3332, 0.0028, 0.5595], ["C", 0.1677, 0.1706, 0.5607], ["C", 0.3344, 0.5041, 0.5584], ["C", 0.5004, 0.8384, 0.5618], ["C", 0.5005, 0.3378, 0.5595], ["C", 0.6672, 0.6706, 0.5608], ["C", 0.834, 0.001, 0.56], ["C", 0.6668, 0.1693, 0.5597], ["C", 0.8337, 0.5064, 0.5621], ["C", 0.0021, 0.837, 0.5607], ["C", 0.0005, 0.3351, 0.5597], ["Si", 0.1658, 0.666, 0.5207], ["Si", 0.3332, 0.0003, 0.5204], ["Si", 0.1666, 0.167, 0.5207], ["Si", 0.3335, 0.5007, 0.5199], ["Si", 0.5004, 0.8345, 0.5212], ["Si", 0.5002, 0.3343, 0.5204], ["Si", 0.6672, 0.6675, 0.5212], ["Si", 0.8333, 0.9996, 0.5207], ["Si", 0.6663, 0.1668, 0.5204], ["Si", 0.8334, 0.5018, 0.5215], ["Si", 0.0, 0.8337, 0.5211], ["Si", 0.0002, 0.3338, 0.5205], ["C", 0.1667, 0.5, 0.5076], ["C", 0.3333, 0.8333, 0.5076], ["C", 0.1667, 1.0, 0.5076], ["C", 0.3333, 0.3333, 0.5076], ["C", 0.5, 0.6667, 0.5076], ["C", 0.5, 0.1667, 0.5076], ["C", 0.6667, 0.5, 0.5076], ["C", 0.8333, 0.8333, 0.5076], ["C", 0.6667, 1.0, 0.5076], ["C", 0.8333, 0.3333, 0.5076], ["C", 0.0, 0.6667, 0.5076], ["C", 0.0, 0.1667, 0.5076], ["Si", 0.1667, 0.5, 0.468], ["Si", 0.3333, 0.8333, 0.468], ["Si", 0.1667, 1.0, 0.468], ["Si", 0.3333, 0.3333, 0.468], ["Si", 0.5, 0.6667, 0.468], ["Si", 0.5, 0.1667, 0.468], ["Si", 0.6667, 0.5, 0.468], ["Si", 0.8333, 0.8333, 0.468], ["Si", 0.6667, 1.0, 0.468], ["Si", 0.8333, 0.3333, 0.468], ["Si", 0.0, 0.6667, 0.468], ["Si", 0.0, 0.1667, 0.468], ["C", 0.1667, 0.6667, 0.4548], ["C", 0.3333, 0.0, 0.4548], ["C", 0.1667, 0.1667, 0.4548], ["C", 0.3333, 0.5, 0.4548], ["C", 0.5, 0.8333, 0.4548], ["C", 0.5, 0.3333, 0.4548], ["C", 0.6667, 0.6667, 0.4548], ["C", 0.8333, 0.0, 0.4548], ["C", 0.6667, 0.1667, 0.4548], ["C", 0.8333, 0.5, 0.4548], ["C", 0.0, 0.8333, 0.4548], ["C", 0.0, 0.3333, 0.4548], ["Si", 0.1667, 0.6667, 0.4153], ["Si", 0.3333, 0.0, 0.4153], ["Si", 0.1667, 0.1667, 0.4153], ["Si", 0.3333, 0.5, 0.4153], ["Si", 0.5, 0.8333, 0.4153], ["Si", 0.5, 0.3333, 0.4153], ["Si", 0.6667, 0.6667, 0.4153], ["Si", 0.8333, 0.0, 0.4153], ["Si", 0.6667, 0.1667, 0.4153], ["Si", 0.8333, 0.5, 0.4153], ["Si", 0.0, 0.8333, 0.4153], ["Si", 0.0, 0.3333, 0.4153], ["C", 1.0, 0.5, 0.4023], ["C", 0.1667, 0.8333, 0.4023], ["C", 0.0, 0.0, 0.4023], ["C", 0.1667, 0.3333, 0.4023], ["C", 0.3333, 0.6667, 0.4023], ["C", 0.3333, 0.1667, 0.4023], ["C", 0.5, 0.5, 0.4023], ["C", 0.6667, 0.8333, 0.4023], ["C", 0.5, 1.0, 0.4023], ["C", 0.6667, 0.3333, 0.4023], ["C", 0.8333, 0.6667, 0.4023], ["C", 0.8333, 0.1667, 0.4023], ["Si", 1.0, 0.5, 0.3627], ["Si", 0.1667, 0.8333, 0.3627], ["Si", 0.0, 0.0, 0.3627], ["Si", 0.1667, 0.3333, 0.3627], ["Si", 0.3333, 0.6667, 0.3627], ["Si", 0.3333, 0.1667, 0.3627], ["Si", 0.5, 0.5, 0.3627], ["Si", 0.6667, 0.8333, 0.3627], ["Si", 0.5, 1.0, 0.3627], ["Si", 0.6667, 0.3333, 0.3627], ["Si", 0.8333, 0.6667, 0.3627], ["Si", 0.8333, 0.1667, 0.3627], ["C", 0.1667, 0.6667, 0.3495], ["C", 0.3333, 0.0, 0.3495], ["C", 0.1667, 0.1667, 0.3495], ["C", 0.3333, 0.5, 0.3495], ["C", 0.5, 0.8333, 0.3495], ["C", 0.5, 0.3333, 0.3495], ["C", 0.6667, 0.6667, 0.3495], ["C", 0.8333, 0.0, 0.3495], ["C", 0.6667, 0.1667, 0.3495], ["C", 0.8333, 0.5, 0.3495], ["C", 0.0, 0.8333, 0.3495], ["C", 0.0, 0.3333, 0.3495], ["H", 0.1667, 0.6667, 0.3271], ["H", 0.3333, 0.0, 0.3271], ["H", 0.1667, 0.1667, 0.3271], ["H", 0.3333, 0.5, 0.3271], ["H", 0.5, 0.8333, 0.3271], ["H", 0.5, 0.3333, 0.3271], ["H", 0.6667, 0.6667, 0.3271], ["H", 0.8333, 0.0, 0.3271], ["H", 0.6667, 0.1667, 0.3271], ["H", 0.8333, 0.5, 0.3271], ["H", 0.0, 0.8333, 0.3271], ["H", 0.0, 0.3333, 0.3271], ["Si", 0.9977, 0.5125, 0.9967], ["Si", 0.1629, 0.8328, 0.0003], ["Si", 0.9985, 0.9979, 0.0031], ["Si", 0.1643, 0.3305, 0.9988], ["Si", 0.3316, 0.6718, 0.9992], ["Si", 0.3331, 0.1633, 0.0012], ["Si", 0.493, 0.4978, 0.9973], ["Si", 0.6634, 0.8384, 0.0], ["Si", 0.502, 0.0044, 0.0029], ["Si", 0.6621, 0.3313, 0.9991], ["Si", 0.8308, 0.6704, 0.0006], ["Si", 0.8369, 0.1676, 0.999], ["C", 0.1657, 0.6675, 0.0129], ["C", 0.3314, 0.9976, 0.0143], ["C", 0.1673, 0.1682, 0.0138], ["C", 0.3295, 0.5009, 0.011], ["C", 0.4971, 0.834, 0.014], ["C", 0.498, 0.3356, 0.0127], ["C", 0.6601, 0.6668, 0.0113], ["C", 0.8313, 0.0008, 0.014], ["C", 0.6715, 0.1704, 0.0133], ["C", 0.8287, 0.5002, 0.0123], ["C", 0.9983, 0.8328, 0.0148], ["C", 0.0006, 0.3396, 0.0106], ["Si", 0.1664, 0.6664, 0.0523], ["Si", 0.3324, 0.999, 0.0532], ["Si", 0.1672, 0.1675, 0.053], ["Si", 0.3324, 0.4999, 0.0519], ["Si", 0.4991, 0.833, 0.0531], ["Si", 0.5001, 0.3346, 0.0523], ["Si", 0.6651, 0.6662, 0.0519], ["Si", 0.8324, 0.0001, 0.053], ["Si", 0.6685, 0.168, 0.0528], ["Si", 0.8327, 0.4997, 0.052], ["Si", 0.9999, 0.833, 0.0534], ["Si", 0.0002, 0.3352, 0.0516], ["C", 0.1667, 0.5, 0.0657], ["C", 0.3333, 0.8333, 0.0657], ["C", 0.1667, 1.0, 0.0657], ["C", 0.3333, 0.3333, 0.0657], ["C", 0.5, 0.6667, 0.0657], ["C", 0.5, 0.1667, 0.0657], ["C", 0.6667, 0.5, 0.0657], ["C", 0.8333, 0.8333, 0.0657], ["C", 0.6667, 1.0, 0.0657], ["C", 0.8333, 0.3333, 0.0657], ["C", 0.0, 0.6667, 0.0657], ["C", 0.0, 0.1667, 0.0657], ["Si", 0.1667, 0.5, 0.1054], ["Si", 0.3333, 0.8333, 0.1054], ["Si", 0.1667, 1.0, 0.1054], ["Si", 0.3333, 0.3333, 0.1054], ["Si", 0.5, 0.6667, 0.1054], ["Si", 0.5, 0.1667, 0.1054], ["Si", 0.6667, 0.5, 0.1054], ["Si", 0.8333, 0.8333, 0.1054], ["Si", 0.6667, 1.0, 0.1054], ["Si", 0.8333, 0.3333, 0.1054], ["Si", 0.0, 0.6667, 0.1054], ["Si", 0.0, 0.1667, 0.1054], ["C", 0.1667, 0.6667, 0.1186], ["C", 0.3333, 0.0, 0.1186], ["C", 0.1667, 0.1667, 0.1186], ["C", 0.3333, 0.5, 0.1186], ["C", 0.5, 0.8333, 0.1186], ["C", 0.5, 0.3333, 0.1186], ["C", 0.6667, 0.6667, 0.1186], ["C", 0.8333, 0.0, 0.1186], ["C", 0.6667, 0.1667, 0.1186], ["C", 0.8333, 0.5, 0.1186], ["C", 0.0, 0.8333, 0.1186], ["C", 0.0, 0.3333, 0.1186], ["Si", 0.1667, 0.6667, 0.1581], ["Si", 0.3333, 0.0, 0.1581], ["Si", 0.1667, 0.1667, 0.1581], ["Si", 0.3333, 0.5, 0.1581], ["Si", 0.5, 0.8333, 0.1581], ["Si", 0.5, 0.3333, 0.1581], ["Si", 0.6667, 0.6667, 0.1581], ["Si", 0.8333, 0.0, 0.1581], ["Si", 0.6667, 0.1667, 0.1581], ["Si", 0.8333, 0.5, 0.1581], ["Si", 0.0, 0.8333, 0.1581], ["Si", 0.0, 0.3333, 0.1581], ["C", 1.0, 0.5, 0.1711], ["C", 0.1667, 0.8333, 0.1711], ["C", 0.0, 0.0, 0.1711], ["C", 0.1667, 0.3333, 0.1711], ["C", 0.3333, 0.6667, 0.1711], ["C", 0.3333, 0.1667, 0.1711], ["C", 0.5, 0.5, 0.1711], ["C", 0.6667, 0.8333, 0.1711], ["C", 0.5, 1.0, 0.1711], ["C", 0.6667, 0.3333, 0.1711], ["C", 0.8333, 0.6667, 0.1711], ["C", 0.8333, 0.1667, 0.1711], ["Si", 1.0, 0.5, 0.2107], ["Si", 0.1667, 0.8333, 0.2107], ["Si", 0.0, 0.0, 0.2107], ["Si", 0.1667, 0.3333, 0.2107], ["Si", 0.3333, 0.6667, 0.2107], ["Si", 0.3333, 0.1667, 0.2107], ["Si", 0.5, 0.5, 0.2107], ["Si", 0.6667, 0.8333, 0.2107], ["Si", 0.5, 1.0, 0.2107], ["Si", 0.6667, 0.3333, 0.2107], ["Si", 0.8333, 0.6667, 0.2107], ["Si", 0.8333, 0.1667, 0.2107], ["C", 0.1667, 0.6667, 0.2239], ["C", 0.3333, 0.0, 0.2239], ["C", 0.1667, 0.1667, 0.2239], ["C", 0.3333, 0.5, 0.2239], ["C", 0.5, 0.8333, 0.2239], ["C", 0.5, 0.3333, 0.2239], ["C", 0.6667, 0.6667, 0.2239], ["C", 0.8333, 0.0, 0.2239], ["C", 0.6667, 0.1667, 0.2239], ["C", 0.8333, 0.5, 0.2239], ["C", 0.0, 0.8333, 0.2239], ["C", 0.0, 0.3333, 0.2239], ["H", 0.1667, 0.6667, 0.2463], ["H", 0.3333, 0.0, 0.2463], ["H", 0.1667, 0.1667, 0.2463], ["H", 0.3333, 0.5, 0.2463], ["H", 0.5, 0.8333, 0.2463], ["H", 0.5, 0.3333, 0.2463], ["H", 0.6667, 0.6667, 0.2463], ["H", 0.8333, 0.0, 0.2463], ["H", 0.6667, 0.1667, 0.2463], ["H", 0.8333, 0.5, 0.2463], ["H", 0.0, 0.8333, 0.2463], ["H", 0.0, 0.3333, 0.2463], ["O", 0.1613, 0.6397, 0.6549], ["O", 0.0284, 0.8406, 0.9262], ["O", 0.6808, 0.8449, 0.6087], ["Si", 0.3355, 0.5069, 0.6201], ["O", 0.0252, 0.3266, 0.8521], ["Nb", 0.2847, 0.8122, 0.6392], ["O", 0.9476, 0.5219, 0.8704], ["O", 0.1312, 0.2079, 0.7555], ["O", 0.7081, 0.4638, 0.7802], ["O", 0.8703, 0.5832, 0.9229], ["O", 0.4904, 0.0291, 0.6082], ["O", 0.6412, 0.8359, 0.6917], ["O", 0.3115, 0.1143, 0.7105], ["O", 0.9071, 0.1118, 0.8112], ["O", 0.3544, 0.1759, 0.6064], ["O", 0.5061, 0.895, 0.867], ["Si", 0.246, 0.0844, 0.8589], ["Si", 0.4974, 0.1815, 0.6201], ["O", 0.6435, 0.8221, 0.7888], ["O", 0.0221, 0.47, 0.6988], ["O", 0.3483, 0.6944, 0.9638], ["O", 0.8391, 0.3754, 0.741], ["O", 0.999, 0.0078, 0.9693], ["O", 0.5712, 0.8135, 0.9122], ["O", 0.8711, 0.3425, 0.8083], ["O", 0.5001, 0.2009, 0.6529], ["O", 0.2867, 0.9582, 0.8502], ["O", 0.1318, 0.3373, 0.8043], ["Nb", 0.7023, 0.8946, 0.878], ["O", 0.857, 0.868, 0.8908], ["O", 0.4763, 0.5066, 0.6065], ["O", 0.2872, 0.9463, 0.6628], ["O", 0.2371, 0.3881, 0.7049], ["O", 0.8197, 0.9364, 0.7351], ["Nb", 0.8508, 0.9682, 0.6945], ["O", 0.6378, 0.3042, 0.9654], ["O", 0.4647, 0.8372, 0.6531], ["O", 0.1519, 0.2965, 0.9632], ["O", 0.838, 0.7131, 0.6094], ["O", 0.8457, 0.0371, 0.6536], ["Nb", 0.4957, 0.8538, 0.9431], ["O", 0.1445, 0.088, 0.8342], ["O", 0.787, 0.0777, 0.8741], ["O", 0.4744, 0.4869, 0.8978], ["O", 0.4958, 0.5363, 0.7888], ["O", 0.6627, 0.4564, 0.8696], ["Si", 0.4971, 0.4212, 0.8677], ["O", 0.1483, 0.0281, 0.8865], ["Nb", 0.4468, 0.1056, 0.6889], ["O", 0.8464, 0.6912, 0.9672], ["Si", 0.9746, 0.2827, 0.8194], ["O", 0.4871, 0.9636, 0.7014], ["O", 0.6683, 0.7941, 0.8425], ["O", 0.8656, 0.1609, 0.9645], ["O", 0.3495, 0.6825, 0.6988], ["O", 0.8351, 0.1706, 0.606], ["O", 0.3452, 0.1455, 0.968], ["Nb", 0.747, 0.307, 0.7757], ["O", 0.9955, 0.5526, 0.9636], ["O", 0.3708, 0.7186, 0.8216], ["O", 0.1846, 0.8304, 0.6068], ["O", 0.6452, 0.3149, 0.6066], ["Nb", 0.7928, 0.4431, 0.897], ["O", 0.9848, 0.9744, 0.7823], ["O", 0.8713, 0.8306, 0.6691], ["O", 0.5474, 0.2017, 0.7738], ["O", 0.0546, 0.0884, 0.7008], ["Nb", 0.8252, 0.3131, 0.7031], ["O", 0.6476, 0.8568, 0.9662], ["Nb", 0.3311, 0.8051, 0.8536], ["O", 0.3302, 0.6514, 0.6068], ["O", 0.9092, 0.3484, 0.9079], ["Nb", 0.3497, 0.3998, 0.9283], ["Nb", 0.2181, 0.2254, 0.7227], ["O", 0.0007, 0.0059, 0.608], ["Si", 0.9998, 0.141, 0.953], ["O", 0.4697, 0.5129, 0.8437], ["Nb", 0.2004, 0.5113, 0.6821], ["Nb", 0.0646, 0.4397, 0.8839], ["Si", 0.984, 0.7036, 0.949], ["Nb", 0.4968, 0.3655, 0.7747], ["O", 0.2242, 0.6481, 0.877], ["O", 0.2001, 0.4154, 0.9091], ["O", 0.3291, 0.2309, 0.7941], ["Si", 0.49, 0.8265, 0.6867], ["O", 0.3395, 0.5177, 0.6529], ["O", 0.0679, 0.3379, 0.6562], ["O", 0.6223, 0.2606, 0.7028], ["O", 0.4354, 0.9756, 0.9228], ["O", 0.1904, 0.366, 0.6062], ["Nb", 0.806, 0.979, 0.7735], ["Nb", 0.1234, 0.1521, 0.7986], ["O", 0.8278, 0.1469, 0.7025], ["O", 0.9872, 0.475, 0.6081], ["Nb", 0.5216, 0.6709, 0.8172], ["O", 0.4627, 0.4838, 0.9625], ["O", 0.5179, 0.018, 0.9686], ["Si", 0.0107, 0.9536, 0.9073], ["O", 0.7596, 0.1229, 0.7679], ["O", 0.008, 0.0969, 0.9213], ["O", 0.3851, 0.2473, 0.8631], ["O", 0.6182, 0.2698, 0.9117], ["Nb", 0.4872, 0.161, 0.94], ["O", 0.1411, 0.8184, 0.9668], ["Nb", 0.8453, 0.885, 0.6326], ["O", 0.3539, 0.2359, 0.9225], ["O", 0.4252, 0.3517, 0.7396], ["O", 0.8046, 0.3281, 0.6605], ["Nb", 0.9224, 0.3168, 0.6343]]}, "structure_after_r2scan": {"lattice_angstrom": [[9.228, 5.328, 0.0], [-9.228, 5.328, 0.0], [0.0, 0.0, 47.793]], "sites_fractional": [["Si", 0.9991, 0.4988, 0.5734], ["Si", 0.1699, 0.8328, 0.5734], ["Si", 0.0024, 0.001, 0.5736], ["Si", 0.1698, 0.3377, 0.572], ["Si", 0.3328, 0.6652, 0.5721], ["Si", 0.3355, 0.1684, 0.5727], ["Si", 0.4997, 0.5019, 0.5722], ["Si", 0.6688, 0.8342, 0.5744], ["Si", 0.4998, 0.004, 0.5735], ["Si", 0.666, 0.3337, 0.5728], ["Si", 0.8347, 0.6727, 0.5755], ["Si", 0.8347, 0.1671, 0.5727], ["C", 0.1661, 0.665, 0.5601], ["C", 0.3336, 0.0008, 0.5597], ["C", 0.1681, 0.1684, 0.561], ["C", 0.3348, 0.5021, 0.5584], ["C", 0.5009, 0.836, 0.5618], ["C", 0.501, 0.3357, 0.5597], ["C", 0.6675, 0.6681, 0.5606], ["C", 0.8347, 0.0003, 0.5605], ["C", 0.6678, 0.1674, 0.56], ["C", 0.8331, 0.503, 0.5618], ["C", 0.0032, 0.8347, 0.5609], ["C", 0.0008, 0.3338, 0.5598], ["Si", 0.1662, 0.6659, 0.5207], ["Si", 0.3332, 1.0, 0.5206], ["Si", 0.1667, 0.1666, 0.5209], ["Si", 0.3335, 0.5004, 0.5199], ["Si", 0.5004, 0.8341, 0.5212], ["Si", 0.5003, 0.3339, 0.5205], ["Si", 0.6671, 0.667, 0.521], ["Si", 0.8334, 0.9997, 0.5209], ["Si", 0.6666, 0.1665, 0.5206], ["Si", 0.833, 0.5009, 0.5214], ["Si", 0.0004, 0.8333, 0.5212], ["Si", 0.0001, 0.3334, 0.5205], ["C", 0.1667, 0.5, 0.5076], ["C", 0.3333, 0.8333, 0.5076], ["C", 0.1667, 1.0, 0.5076], ["C", 0.3333, 0.3333, 0.5076], ["C", 0.5, 0.6667, 0.5076], ["C", 0.5, 0.1667, 0.5076], ["C", 0.6667, 0.5, 0.5076], ["C", 0.8333, 0.8333, 0.5076], ["C", 0.6667, 1.0, 0.5076], ["C", 0.8333, 0.3333, 0.5076], ["C", 0.0, 0.6667, 0.5076], ["C", 0.0, 0.1667, 0.5076], ["Si", 0.1667, 0.5, 0.468], ["Si", 0.3333, 0.8333, 0.468], ["Si", 0.1667, 1.0, 0.468], ["Si", 0.3333, 0.3333, 0.468], ["Si", 0.5, 0.6667, 0.468], ["Si", 0.5, 0.1667, 0.468], ["Si", 0.6667, 0.5, 0.468], ["Si", 0.8333, 0.8333, 0.468], ["Si", 0.6667, 1.0, 0.468], ["Si", 0.8333, 0.3333, 0.468], ["Si", 0.0, 0.6667, 0.468], ["Si", 0.0, 0.1667, 0.468], ["C", 0.1667, 0.6667, 0.4548], ["C", 0.3333, 0.0, 0.4548], ["C", 0.1667, 0.1667, 0.4548], ["C", 0.3333, 0.5, 0.4548], ["C", 0.5, 0.8333, 0.4548], ["C", 0.5, 0.3333, 0.4548], ["C", 0.6667, 0.6667, 0.4548], ["C", 0.8333, 0.0, 0.4548], ["C", 0.6667, 0.1667, 0.4548], ["C", 0.8333, 0.5, 0.4548], ["C", 0.0, 0.8333, 0.4548], ["C", 0.0, 0.3333, 0.4548], ["Si", 0.1667, 0.6667, 0.4153], ["Si", 0.3333, 0.0, 0.4153], ["Si", 0.1667, 0.1667, 0.4153], ["Si", 0.3333, 0.5, 0.4153], ["Si", 0.5, 0.8333, 0.4153], ["Si", 0.5, 0.3333, 0.4153], ["Si", 0.6667, 0.6667, 0.4153], ["Si", 0.8333, 0.0, 0.4153], ["Si", 0.6667, 0.1667, 0.4153], ["Si", 0.8333, 0.5, 0.4153], ["Si", 0.0, 0.8333, 0.4153], ["Si", 0.0, 0.3333, 0.4153], ["C", 1.0, 0.5, 0.4023], ["C", 0.1667, 0.8333, 0.4023], ["C", 0.0, 0.0, 0.4023], ["C", 0.1667, 0.3333, 0.4023], ["C", 0.3333, 0.6667, 0.4023], ["C", 0.3333, 0.1667, 0.4023], ["C", 0.5, 0.5, 0.4023], ["C", 0.6667, 0.8333, 0.4023], ["C", 0.5, 1.0, 0.4023], ["C", 0.6667, 0.3333, 0.4023], ["C", 0.8333, 0.6667, 0.4023], ["C", 0.8333, 0.1667, 0.4023], ["Si", 1.0, 0.5, 0.3627], ["Si", 0.1667, 0.8333, 0.3627], ["Si", 0.0, 0.0, 0.3627], ["Si", 0.1667, 0.3333, 0.3627], ["Si", 0.3333, 0.6667, 0.3627], ["Si", 0.3333, 0.1667, 0.3627], ["Si", 0.5, 0.5, 0.3627], ["Si", 0.6667, 0.8333, 0.3627], ["Si", 0.5, 1.0, 0.3627], ["Si", 0.6667, 0.3333, 0.3627], ["Si", 0.8333, 0.6667, 0.3627], ["Si", 0.8333, 0.1667, 0.3627], ["C", 0.1667, 0.6667, 0.3495], ["C", 0.3333, 0.0, 0.3495], ["C", 0.1667, 0.1667, 0.3495], ["C", 0.3333, 0.5, 0.3495], ["C", 0.5, 0.8333, 0.3495], ["C", 0.5, 0.3333, 0.3495], ["C", 0.6667, 0.6667, 0.3495], ["C", 0.8333, 0.0, 0.3495], ["C", 0.6667, 0.1667, 0.3495], ["C", 0.8333, 0.5, 0.3495], ["C", 0.0, 0.8333, 0.3495], ["C", 0.0, 0.3333, 0.3495], ["H", 0.1667, 0.6667, 0.3271], ["H", 0.3333, 0.0, 0.3271], ["H", 0.1667, 0.1667, 0.3271], ["H", 0.3333, 0.5, 0.3271], ["H", 0.5, 0.8333, 0.3271], ["H", 0.5, 0.3333, 0.3271], ["H", 0.6667, 0.6667, 0.3271], ["H", 0.8333, 0.0, 0.3271], ["H", 0.6667, 0.1667, 0.3271], ["H", 0.8333, 0.5, 0.3271], ["H", 0.0, 0.8333, 0.3271], ["H", 0.0, 0.3333, 0.3271], ["Si", 0.998, 0.5085, 0.9972], ["Si", 0.1625, 0.8296, 0.0006], ["Si", 0.9986, 0.9953, 0.0031], ["Si", 0.1641, 0.3273, 0.9989], ["Si", 0.3315, 0.669, 0.9995], ["Si", 0.333, 0.1604, 0.0014], ["Si", 0.4934, 0.495, 0.9975], ["Si", 0.6641, 0.8362, 0.0003], ["Si", 0.5023, 0.0015, 0.0031], ["Si", 0.6621, 0.3283, 0.9996], ["Si", 0.8311, 0.6675, 0.0005], ["Si", 0.8373, 0.1649, 0.9991], ["C", 0.1659, 0.665, 0.0131], ["C", 0.3315, 0.995, 0.0143], ["C", 0.1675, 0.1656, 0.0138], ["C", 0.3296, 0.4982, 0.0109], ["C", 0.4974, 0.8317, 0.0141], ["C", 0.4979, 0.3331, 0.0128], ["C", 0.6608, 0.6646, 0.0112], ["C", 0.8316, 0.9987, 0.0141], ["C", 0.6717, 0.1677, 0.0134], ["C", 0.8288, 0.4976, 0.0124], ["C", 0.9981, 0.8306, 0.0148], ["C", 0.0008, 0.3371, 0.0107], ["Si", 0.1665, 0.666, 0.0524], ["Si", 0.3323, 0.9983, 0.0532], ["Si", 0.1673, 0.167, 0.053], ["Si", 0.3322, 0.4993, 0.0519], ["Si", 0.4991, 0.8326, 0.0531], ["Si", 0.5, 0.3341, 0.0523], ["Si", 0.6652, 0.6657, 0.0519], ["Si", 0.8323, 0.9996, 0.053], ["Si", 0.6688, 0.1675, 0.0528], ["Si", 0.8325, 0.4991, 0.0521], ["Si", 0.9998, 0.8326, 0.0533], ["Si", 0.0002, 0.3348, 0.0516], ["C", 0.1667, 0.5, 0.0657], ["C", 0.3333, 0.8333, 0.0657], ["C", 0.1667, 1.0, 0.0657], ["C", 0.3333, 0.3333, 0.0657], ["C", 0.5, 0.6667, 0.0657], ["C", 0.5, 0.1667, 0.0657], ["C", 0.6667, 0.5, 0.0657], ["C", 0.8333, 0.8333, 0.0657], ["C", 0.6667, 1.0, 0.0657], ["C", 0.8333, 0.3333, 0.0657], ["C", 0.0, 0.6667, 0.0657], ["C", 0.0, 0.1667, 0.0657], ["Si", 0.1667, 0.5, 0.1054], ["Si", 0.3333, 0.8333, 0.1054], ["Si", 0.1667, 1.0, 0.1054], ["Si", 0.3333, 0.3333, 0.1054], ["Si", 0.5, 0.6667, 0.1054], ["Si", 0.5, 0.1667, 0.1054], ["Si", 0.6667, 0.5, 0.1054], ["Si", 0.8333, 0.8333, 0.1054], ["Si", 0.6667, 1.0, 0.1054], ["Si", 0.8333, 0.3333, 0.1054], ["Si", 0.0, 0.6667, 0.1054], ["Si", 0.0, 0.1667, 0.1054], ["C", 0.1667, 0.6667, 0.1186], ["C", 0.3333, 0.0, 0.1186], ["C", 0.1667, 0.1667, 0.1186], ["C", 0.3333, 0.5, 0.1186], ["C", 0.5, 0.8333, 0.1186], ["C", 0.5, 0.3333, 0.1186], ["C", 0.6667, 0.6667, 0.1186], ["C", 0.8333, 0.0, 0.1186], ["C", 0.6667, 0.1667, 0.1186], ["C", 0.8333, 0.5, 0.1186], ["C", 0.0, 0.8333, 0.1186], ["C", 0.0, 0.3333, 0.1186], ["Si", 0.1667, 0.6667, 0.1581], ["Si", 0.3333, 0.0, 0.1581], ["Si", 0.1667, 0.1667, 0.1581], ["Si", 0.3333, 0.5, 0.1581], ["Si", 0.5, 0.8333, 0.1581], ["Si", 0.5, 0.3333, 0.1581], ["Si", 0.6667, 0.6667, 0.1581], ["Si", 0.8333, 0.0, 0.1581], ["Si", 0.6667, 0.1667, 0.1581], ["Si", 0.8333, 0.5, 0.1581], ["Si", 0.0, 0.8333, 0.1581], ["Si", 0.0, 0.3333, 0.1581], ["C", 1.0, 0.5, 0.1711], ["C", 0.1667, 0.8333, 0.1711], ["C", 0.0, 0.0, 0.1711], ["C", 0.1667, 0.3333, 0.1711], ["C", 0.3333, 0.6667, 0.1711], ["C", 0.3333, 0.1667, 0.1711], ["C", 0.5, 0.5, 0.1711], ["C", 0.6667, 0.8333, 0.1711], ["C", 0.5, 1.0, 0.1711], ["C", 0.6667, 0.3333, 0.1711], ["C", 0.8333, 0.6667, 0.1711], ["C", 0.8333, 0.1667, 0.1711], ["Si", 1.0, 0.5, 0.2107], ["Si", 0.1667, 0.8333, 0.2107], ["Si", 0.0, 0.0, 0.2107], ["Si", 0.1667, 0.3333, 0.2107], ["Si", 0.3333, 0.6667, 0.2107], ["Si", 0.3333, 0.1667, 0.2107], ["Si", 0.5, 0.5, 0.2107], ["Si", 0.6667, 0.8333, 0.2107], ["Si", 0.5, 1.0, 0.2107], ["Si", 0.6667, 0.3333, 0.2107], ["Si", 0.8333, 0.6667, 0.2107], ["Si", 0.8333, 0.1667, 0.2107], ["C", 0.1667, 0.6667, 0.2239], ["C", 0.3333, 0.0, 0.2239], ["C", 0.1667, 0.1667, 0.2239], ["C", 0.3333, 0.5, 0.2239], ["C", 0.5, 0.8333, 0.2239], ["C", 0.5, 0.3333, 0.2239], ["C", 0.6667, 0.6667, 0.2239], ["C", 0.8333, 0.0, 0.2239], ["C", 0.6667, 0.1667, 0.2239], ["C", 0.8333, 0.5, 0.2239], ["C", 0.0, 0.8333, 0.2239], ["C", 0.0, 0.3333, 0.2239], ["H", 0.1667, 0.6667, 0.2463], ["H", 0.3333, 0.0, 0.2463], ["H", 0.1667, 0.1667, 0.2463], ["H", 0.3333, 0.5, 0.2463], ["H", 0.5, 0.8333, 0.2463], ["H", 0.5, 0.3333, 0.2463], ["H", 0.6667, 0.6667, 0.2463], ["H", 0.8333, 0.0, 0.2463], ["H", 0.6667, 0.1667, 0.2463], ["H", 0.8333, 0.5, 0.2463], ["H", 0.0, 0.8333, 0.2463], ["H", 0.0, 0.3333, 0.2463], ["O", 0.1579, 0.6203, 0.655], ["O", 0.0286, 0.8315, 0.9262], ["O", 0.6817, 0.8384, 0.6086], ["Si", 0.3363, 0.5011, 0.6199], ["O", 0.0223, 0.2958, 0.8527], ["Nb", 0.282, 0.7927, 0.6391], ["O", 0.9473, 0.4984, 0.8696], ["O", 0.1335, 0.1873, 0.7553], ["O", 0.7126, 0.438, 0.7797], ["O", 0.8763, 0.5726, 0.9224], ["O", 0.4924, 0.0239, 0.6083], ["O", 0.6399, 0.8115, 0.6921], ["O", 0.3127, 0.0904, 0.7113], ["O", 0.9097, 0.0847, 0.8113], ["O", 0.3564, 0.1724, 0.6068], ["O", 0.4988, 0.8697, 0.8672], ["Si", 0.2491, 0.0681, 0.8596], ["Si", 0.4983, 0.1746, 0.6204], ["O", 0.6505, 0.795, 0.7883], ["O", 0.0273, 0.451, 0.7], ["O", 0.3476, 0.6902, 0.9643], ["O", 0.8428, 0.3497, 0.7411], ["O", 0.9988, 0.0042, 0.9694], ["O", 0.5695, 0.7989, 0.913], ["O", 0.8741, 0.3164, 0.8085], ["O", 0.4981, 0.1847, 0.6534], ["O", 0.2876, 0.9405, 0.8515], ["O", 0.1344, 0.313, 0.8048], ["Nb", 0.6971, 0.8742, 0.8785], ["O", 0.856, 0.8557, 0.8913], ["O", 0.4771, 0.5022, 0.6063], ["O", 0.2879, 0.9248, 0.6638], ["O", 0.24, 0.3649, 0.704], ["O", 0.8216, 0.9124, 0.7347], ["Nb", 0.85, 0.9446, 0.6931], ["O", 0.6369, 0.2991, 0.9658], ["O", 0.463, 0.818, 0.6531], ["O", 0.1514, 0.2914, 0.9633], ["O", 0.837, 0.701, 0.609], ["O", 0.8387, 0.0124, 0.6544], ["Nb", 0.4961, 0.8463, 0.9434], ["O", 0.1502, 0.0715, 0.8343], ["O", 0.7771, 0.0574, 0.8753], ["O", 0.4802, 0.4762, 0.8974], ["O", 0.5003, 0.5085, 0.7892], ["O", 0.6668, 0.4405, 0.8696], ["Si", 0.5007, 0.4044, 0.8679], ["O", 0.1483, 0.0188, 0.8868], ["Nb", 0.4475, 0.0846, 0.6889], ["O", 0.8459, 0.6828, 0.9669], ["Si", 0.9759, 0.2549, 0.8197], ["O", 0.491, 0.9447, 0.7014], ["O", 0.6644, 0.7721, 0.843], ["O", 0.8666, 0.1571, 0.9646], ["O", 0.3499, 0.6635, 0.6991], ["O", 0.8405, 0.1743, 0.607], ["O", 0.3453, 0.14, 0.9682], ["Nb", 0.7509, 0.2807, 0.7757], ["O", 0.9966, 0.5464, 0.964], ["O", 0.375, 0.6974, 0.8211], ["O", 0.1872, 0.8231, 0.6071], ["O", 0.6455, 0.3108, 0.6071], ["Nb", 0.7969, 0.4292, 0.8971], ["O", 0.9899, 0.9504, 0.7822], ["O", 0.873, 0.8106, 0.6681], ["O", 0.5507, 0.1757, 0.7742], ["O", 0.0536, 0.0645, 0.7012], ["Nb", 0.826, 0.2927, 0.7027], ["O", 0.6482, 0.8533, 0.9664], ["Nb", 0.3273, 0.7829, 0.8524], ["O", 0.331, 0.6472, 0.607], ["O", 0.9123, 0.3332, 0.9084], ["Nb", 0.3558, 0.3943, 0.9281], ["Nb", 0.2187, 0.2022, 0.7224], ["O", 0.9999, 0.9986, 0.6082], ["Si", 0.0005, 0.137, 0.9528], ["O", 0.4708, 0.4909, 0.8433], ["Nb", 0.2016, 0.4915, 0.6826], ["Nb", 0.064, 0.418, 0.8834], ["Si", 0.9847, 0.6951, 0.9492], ["Nb", 0.5009, 0.3406, 0.7742], ["O", 0.2216, 0.6267, 0.8758], ["O", 0.2033, 0.4037, 0.9091], ["O", 0.3317, 0.2032, 0.7932], ["Si", 0.4906, 0.8064, 0.6865], ["O", 0.34, 0.5051, 0.6527], ["O", 0.0644, 0.325, 0.6555], ["O", 0.6231, 0.2376, 0.7035], ["O", 0.4377, 0.9686, 0.923], ["O", 0.1894, 0.3633, 0.6061], ["Nb", 0.8107, 0.9535, 0.7727], ["Nb", 0.1279, 0.1295, 0.7983], ["O", 0.8277, 0.1264, 0.7019], ["O", 0.9922, 0.4849, 0.6076], ["Nb", 0.5247, 0.649, 0.8167], ["O", 0.465, 0.4782, 0.9626], ["O", 0.5191, 0.0128, 0.9688], ["Si", 0.0106, 0.9447, 0.9075], ["O", 0.7625, 0.097, 0.7682], ["O", 0.0067, 0.088, 0.9213], ["O", 0.3898, 0.2297, 0.8642], ["O", 0.6228, 0.2606, 0.9127], ["Nb", 0.4882, 0.1539, 0.941], ["O", 0.1406, 0.8125, 0.9671], ["Nb", 0.8446, 0.8679, 0.6316], ["O", 0.3555, 0.2283, 0.9229], ["O", 0.4274, 0.3287, 0.7394], ["O", 0.8099, 0.3262, 0.6609], ["Nb", 0.9297, 0.3277, 0.6336]]}, "definitions": "The barrier for holes is the channel's valence edge less the insulator's, and that for electrons is the insulator's conduction edge less the channel's. By our own rule, the glass's valence edge passes over one filled level for every 20 anions, which in oxides usually puts it 0.2 to 0.7 eV under the highest, and with nitrogen can put it further. Its conduction edge passes over up to as many empty levels that are spread over fewer than ten atoms.", "run_times": ["r²SCAN and HSE06 on the channel's crystal (8 atoms): 8 s on 16 vCPUs (Intel Xeon).", "melt, quench and vibrations of the glass with PET-MAD, 6 runs (104 atoms): 1,826 to 2,383 s each on 4 vCPUs (AMD EPYC, Intel Xeon).", "r²SCAN relaxation of the glass in the DFT code, 6 runs (104 atoms): 190 to 416 s each on 16 vCPUs (AMD EPYC).", "levels of the glass in the DFT code, once with HSE06 and twice with dielectric-dependent PBE0, 6 runs (104 atoms): 345 to 528 s each on 16 vCPUs (AMD EPYC).", "melt and quench of the insulator on the channel with PET-MAD, 10 runs (277 atoms): 745 to 1,932 s each on 16 vCPUs (AMD EPYC, Intel Xeon).", "r²SCAN relaxation of the stack in the DFT code, 10 runs (373 atoms): 228 to 494 s each on 16 vCPUs (AMD EPYC, Intel Xeon)."]}